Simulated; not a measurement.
{"subject": "A step of wet etching: the Zr–O bond of Zr(OSiH₃)₂(OH)–OSiH₃, attacked in water by HF, with 3 further water molecules", "context": "The cluster is a free molecule that stands for one site of a silicate of Zr, with no lattice to hold it. A metal starts with at most four neighbours here, fewer than it has in many solids, and so may react far more easily than its film. Its levels include its uptake of water, which is taken to be fast, so they aren't like for like with a nonmetal's. It can take up only the case's own few waters, which it shares with any second metal, so it may still have too few. The etchant is met in dilute HF. Clusters and etchants are crossed systematically, so this needn't be a workable etch, and one step's rate isn't a film's etch rate.", "cluster_smiles": "[OH][Zr:1]([O][SiH3])([O][SiH3])[O:2][SiH3]", "etchant_smiles": "[FH:3]", "numbered_atoms": "1 is the centre, 2 leaves it, and 3 or an atom like it attacks. Protons on N, O, S and halogens are free to move, so the names are of the starting forms.", "total_charge": 0, "method": {"search": "A learned potential (OrbMol-v2), with a correction for the solvent that we fitted to DFT, searched at random for the complexes, intermediates and saddles, with protons passing directly or by way of the other molecules. It kept only paths on which the named etchant breaks the named bond, though a water may bind the centre too, and which leave the cluster's other bonds whole. So an attack by another of the molecules, on another bond or on a capping group may be faster. It also left out structures with a further bridge to a metal, which can be much lower. Most of that search ran on a quicker network that we taught to copy the potential, which then refined the lowest. A second search tried more of the waters on each metal, and other ways of sharing them and their protons, at the minima and saddles of the likelier paths, and a third did so again at those that then seemed to decide the barrier. DFT converged those that seemed clearly lower, and ωB97M-V chose among them. B3LYP-D4 binds each of a metal's ligands about 10 kJ/mol more weakly than ωB97M-V. That, and its liking for H₃O⁺, were then allowed for in choosing those forms, the paths and the side wells. All structures are closed shells, so no path by way of radicals, or of the solid's own electrons and holes, was searched.", "structures_and_vibrations": "B3LYP-D4 in PySCF, in a C-PCM continuum of water with SMD's radii (but at least 2 Å for metals), then converged the lowest candidates, followed each saddle downhill to both its ends by relaxations in short steps, and gave the vibrations, by differences of its forces. Its basis is def2-SVP on H to F, and def2-TZVP on heavier atoms without the main groups' f functions, with diffuse functions on N, chalcogens and halogens. Every structure, vibration and energy here is from DFT or beyond. ", "energies": "Final energies are single points by PySCF, in the def2-TZVPD basis with density fitting, in SMD's continuum of water at 25 °C, with SMD18's radii for Br and I and at least 2 Å for each metal. Elements past Kr have def2's scalar-relativistic core potentials, and there is no other relativity, no spin–orbit coupling and no counterpoise correction. The second continuum is C-PCM, with 1.2 times the van der Waals radii (1.32 Å for H, and at least 2.4 Å for metals) and no surface tensions. The values in a vacuum are on the same structures. There most ions with two or more negative charges don't bind their last electrons, which only the basis holds in. CCSD(T) is a composite estimate of its basis limit in a vacuum, with ωB97M-V's solvation energy added: Hartree–Fock in quadruple zeta, MP2's correlation extrapolated from triple and quadruple zeta (both by PySCF), and Psi4's DLPNO-CCSD(T) less its local MP2 in triple zeta, with its normal cut-offs, but for a tight one on pairs and looser ones on triples. The bases are jun-cc-pV(n+d)Z for H, B to F and Al to Cl, cc-pwCVnZ for the d block, and aug-cc-pwCVnZ less its highest diffuse shell for the heavier p block, with core potentials from Cu on. The d block's outer cores and the heavier p block's d shells are correlated, and other cores are frozen. On 14 small reactions of ours, the local approximation was 0.014 eV (0.6% of their mean size) from canonical CCSD(T) on average, and at most 0.04 eV (3%), and bound every complex a little too weakly.", "charges_and_bond_orders": "Charges, Wiberg's bond orders (both in intrinsic atomic orbitals) and frontier levels are ωB97M-V's in SMD. Atoms are numbered by their lines in that point's own structure, and angles are in degrees.", "free_energies": "A free energy adds to each method's energy the zero-point and thermal terms of a rigid rotor and harmonic oscillator, with Grimme's free-rotor entropy for soft modes, at 1 mol/L. Each state is the lowest arrangement that was found for it, with no symmetry number or entropy of conformers, so values are for one bond. Changes of conformer and of hydrogen bonds, the moves of protons away from an intermediate's centre or within the reactants' and products' complexes, and a metal's uptake of water are all taken to be fast.", "barriers_and_rates": "The barrier is the largest rise in free energy along the path, from the separate reactants, their complex, or any intermediate that is reached before that rise's top. B3LYP-D4, with estimated thermal terms, judges which minima off the path are so reached. But where such a minimum seemed deep enough to raise the barrier, and its way in lay within about 30 kJ/mol of that top, ωB97M-V at 25 °C settles it for all methods. Every method's barrier is along the path that is lowest by ωB97M-V, which needn't be its own lowest. Rates are Eyring's, with no tunnelling or recrossing. The continuum is that of pure water at 25 °C at every temperature, which is a rough stand-in for a hot or concentrated bath, and its own entropy is counted in the energy. Bringing molecules together costs a gas's entropy here, so a barrier from the separate reactants probably grows too fast with temperature, by roughly 15 kJ/mol in 100 K, and these rates give no reliable activation energy."}, "known_errors": "These calculations missed their check against measurements, in every method. On 31 measured rates of molecules in water, ωB97M-V's barriers are 13 kJ/mol (17%) off on average, which is over a hundredfold in rate. It orders 49 of 53 clearly different pairs of molecules' rates rightly, but its differences are about as far off as the measured ones are large. Against 19 etch rates of Si, Ge and their compounds, each taken as one site's barrier, it's 27 kJ/mol (30%) off, and orders only 16 of 21 clear pairs rightly, so it doesn't predict selectivities. Its 22 activation energies are 30 kJ/mol (51%) too low on average. No molecule tested an oxidation, fluoride's attack on Si, or any bond of Si or Ge but Si–O, and nothing tested HfO₂, ZrO₂, a low-k film or any III–V compound but AlN. For metals, ωB97M-V's barriers are 15 kJ/mol (29%) too low on average for eight exchanges on dissolved Al and Ga. Against nine etch rates of metals' oxides they are 44 (54%) too low, and order only 8 of 14 clear pairs rightly. In our own tests, three new searches in place of the one, with an earlier and less thorough way of following them up, moved 102 barriers by 4 kJ/mol (6%) on average, 13 of them by over 10, and by at most 26. Converging and vibrating the structures again in a triple-zeta basis on every atom moved 21 smaller cases' barriers by 1.2 kJ/mol (1.4%) on average, and by at most 4. The forces leave out the grid's response. Adding it, on a finer grid, moved 34 structures' free energies by 0.3 kJ/mol on average (0.4% of a typical barrier), and by at most 3.", "separate_reactants": {"about": "The zero of every level is the cluster alone at 1 mol/L, and the etchant together with its waters at 1 mol/L, each in the continuum. Its metal has taken up no more water there, so the other levels include any that it then binds.", "cluster": {"centre": "Zr2", "centre's_charge": 1.85, "centre's_neighbours": [{"atoms": "Zr2–O7", "group": "O(Si), which leaves", "length_ang": 1.971, "bond_order": 0.85, "charge": -0.94, "hydrogen_bonds_accepted": 0}, {"atoms": "Zr2–O1", "group": "OH", "length_ang": 1.984, "bond_order": 0.89, "charge": -0.85, "hydrogen_bonds_accepted": 0, "angle_from_the_leaving_atom": 111}, {"atoms": "Zr2–O3", "group": "O(Si)", "length_ang": 1.972, "bond_order": 0.85, "charge": -0.94, "hydrogen_bonds_accepted": 0, "angle_from_the_leaving_atom": 108}, {"atoms": "Zr2–O5", "group": "O(Si)", "length_ang": 1.974, "bond_order": 0.86, "charge": -0.93, "hydrogen_bonds_accepted": 0, "angle_from_the_leaving_atom": 110}], "highest_filled_eV": -10.666, "lowest_empty_eV": 0.577, "imaginary_modes_counted_as_real_per_cm": ["10i"]}, "etchant_with_its_waters": {"molecules": "HF + 3 H₂O", "highest_filled_eV": -11.694}}, "mechanism": "binding first: the metal takes a new group, beside its waters or in place of one, and the bond breaks afterwards", "lowest_path_found": [{"point": "the reactants' complex", "molecules": "Si₃ZrH₁₅O₆⁺ + F⁻ + H₂O", "free_energy_at_25_C_kJ_per_mol": {"ωB97M-V": -47.1, "PBE0-D3(BJ)": -35.6, "r²SCAN-D4": -49.0, "LC-ωPBE-D3(BJ)": -44.9, "ωB97M-V in C-PCM": -58.8}, "energy_without_thermal_terms_by_ωB97M-V_kJ_per_mol": -123.3, "centre": "Zr2", "centre's_charge": 1.74, "centre's_neighbours": [{"atoms": "Zr2–O7", "group": "O(Si), which leaves", "length_ang": 1.984, "bond_order": 0.85, "charge": -0.92, "hydrogen_bonds_accepted": 0}, {"atoms": "Zr2–O1", "group": "OH₂", "length_ang": 2.299, "bond_order": 0.32, "charge": -0.73, "hydrogen_bonds_accepted": 0, "angle_from_the_leaving_atom": 165}, {"atoms": "Zr2–O3", "group": "O(Si)", "length_ang": 1.988, "bond_order": 0.84, "charge": -0.92, "hydrogen_bonds_accepted": 0, "angle_from_the_leaving_atom": 100}, {"atoms": "Zr2–O5", "group": "O(Si)", "length_ang": 1.986, "bond_order": 0.85, "charge": -0.92, "hydrogen_bonds_accepted": 0, "angle_from_the_leaving_atom": 102}, {"atoms": "Zr2–O11", "group": "OH₂", "length_ang": 2.275, "bond_order": 0.34, "charge": -0.72, "hydrogen_bonds_accepted": 0, "angle_from_the_leaving_atom": 91}, {"atoms": "Zr2–O12", "group": "OH₂", "length_ang": 2.276, "bond_order": 0.34, "charge": -0.72, "hydrogen_bonds_accepted": 0, "angle_from_the_leaving_atom": 88}], "imaginary_modes_counted_as_real_per_cm": ["19i", "13i"]}, {"point": "saddle 1", "what": "Between the two ends of its descents, Zr2–F9 forms.", "unstable_mode_per_cm": "189i", "that_mode_mostly_changes": ["Zr2–F9"], "free_energy_at_25_C_kJ_per_mol": {"ωB97M-V": -5.9, "PBE0-D3(BJ)": 13.1, "r²SCAN-D4": -4.7, "LC-ωPBE-D3(BJ)": 0.6, "ωB97M-V in C-PCM": -19.6}, "energy_without_thermal_terms_by_ωB97M-V_kJ_per_mol": -89.4, "centre": "Zr2", "centre's_charge": 1.74, "centre's_neighbours": [{"atoms": "Zr2–O7", "group": "O(Si), which leaves", "length_ang": 2.002, "bond_order": 0.82, "charge": -0.92, "hydrogen_bonds_accepted": 0}, {"atoms": "Zr2–O1", "group": "OH₂", "length_ang": 2.377, "bond_order": 0.27, "charge": -0.73, "hydrogen_bonds_accepted": 0, "angle_from_the_leaving_atom": 78}, {"atoms": "Zr2–O3", "group": "O(Si)", "length_ang": 1.987, "bond_order": 0.84, "charge": -0.92, "hydrogen_bonds_accepted": 0, "angle_from_the_leaving_atom": 105}, {"atoms": "Zr2–O5", "group": "O(Si)", "length_ang": 1.993, "bond_order": 0.83, "charge": -0.91, "hydrogen_bonds_accepted": 0, "angle_from_the_leaving_atom": 88}, {"atoms": "Zr2–F9", "group": "F", "length_ang": 2.722, "bond_order": 0.14, "charge": -0.69, "hydrogen_bonds_accepted": 3, "angle_from_the_leaving_atom": 135}, {"atoms": "Zr2–O10", "group": "OH₂", "length_ang": 2.259, "bond_order": 0.36, "charge": -0.72, "hydrogen_bonds_accepted": 0, "angle_from_the_leaving_atom": 90}, {"atoms": "Zr2–O12", "group": "OH₂", "length_ang": 2.345, "bond_order": 0.28, "charge": -0.72, "hydrogen_bonds_accepted": 0, "angle_from_the_leaving_atom": 160}], "other_imaginary_modes_counted_as_real_per_cm": ["26i"]}, {"point": "intermediate 1", "what": "an intermediate with the bond whole, and a new group other than water on the metal", "molecules": "Si₃ZrH₁₃O₅F + 2 H₂O", "free_energy_at_25_C_kJ_per_mol": {"ωB97M-V": -70.6, "PBE0-D3(BJ)": -54.9, "r²SCAN-D4": -67.2, "LC-ωPBE-D3(BJ)": -67.9, "ωB97M-V in C-PCM": -89.9}, "energy_without_thermal_terms_by_ωB97M-V_kJ_per_mol": -150.3, "centre": "Zr2", "centre's_charge": 1.76, "centre's_neighbours": [{"atoms": "Zr2–O7", "group": "O(Si), which leaves", "length_ang": 2.076, "bond_order": 0.61, "charge": -0.98, "hydrogen_bonds_accepted": 1}, {"atoms": "Zr2–O1", "group": "OH₂", "length_ang": 2.294, "bond_order": 0.32, "charge": -0.72, "hydrogen_bonds_accepted": 0, "angle_from_the_leaving_atom": 82}, {"atoms": "Zr2–O3", "group": "O(Si)", "length_ang": 1.992, "bond_order": 0.82, "charge": -0.92, "hydrogen_bonds_accepted": 0, "angle_from_the_leaving_atom": 94}, {"atoms": "Zr2–O5", "group": "O(Si)", "length_ang": 1.995, "bond_order": 0.81, "charge": -0.93, "hydrogen_bonds_accepted": 0, "angle_from_the_leaving_atom": 95}, {"atoms": "Zr2–F9", "group": "F", "length_ang": 2.011, "bond_order": 0.65, "charge": -0.59, "hydrogen_bonds_accepted": 0, "angle_from_the_leaving_atom": 161}, {"atoms": "Zr2–O11", "group": "OH₂", "length_ang": 2.329, "bond_order": 0.3, "charge": -0.72, "hydrogen_bonds_accepted": 0, "angle_from_the_leaving_atom": 86}]}, {"point": "saddle 2", "what": "Between the two ends of its descents, H24 moves from O10 to O7 and H27 moves from O11 to O10.", "unstable_mode_per_cm": "875i", "that_mode_mostly_changes": ["O7–H24", "O10–H24", "O11–H27"], "free_energy_at_25_C_kJ_per_mol": {"ωB97M-V": -35.1, "PBE0-D3(BJ)": -26.6, "r²SCAN-D4": -43.4, "LC-ωPBE-D3(BJ)": -38.3, "ωB97M-V in C-PCM": -53.2}, "energy_without_thermal_terms_by_ωB97M-V_kJ_per_mol": -101.0, "centre": "Zr2", "centre's_charge": 1.76, "centre's_neighbours": [{"atoms": "Zr2–O7", "group": "O(Si), which leaves", "length_ang": 2.206, "bond_order": 0.41, "charge": -0.94, "hydrogen_bonds_accepted": 1}, {"atoms": "Zr2–O1", "group": "OH₂", "length_ang": 2.312, "bond_order": 0.31, "charge": -0.72, "hydrogen_bonds_accepted": 0, "angle_from_the_leaving_atom": 84}, {"atoms": "Zr2–O3", "group": "O(Si)", "length_ang": 2.014, "bond_order": 0.76, "charge": -0.94, "hydrogen_bonds_accepted": 0, "angle_from_the_leaving_atom": 87}, {"atoms": "Zr2–O5", "group": "O(Si)", "length_ang": 1.997, "bond_order": 0.82, "charge": -0.93, "hydrogen_bonds_accepted": 0, "angle_from_the_leaving_atom": 89}, {"atoms": "Zr2–F9", "group": "F", "length_ang": 1.997, "bond_order": 0.68, "charge": -0.58, "hydrogen_bonds_accepted": 0, "angle_from_the_leaving_atom": 171}, {"atoms": "Zr2–O11", "group": "OH", "length_ang": 2.144, "bond_order": 0.53, "charge": -0.84, "hydrogen_bonds_accepted": 1, "angle_from_the_leaving_atom": 84}], "other_changing_bonds": [{"atoms": "O7–H24", "length_ang": 1.25, "bond_order": 0.37}, {"atoms": "O10–H24", "length_ang": 1.171, "bond_order": 0.46}, {"atoms": "O10–H27", "length_ang": 1.095, "bond_order": 0.55}, {"atoms": "O11–H27", "length_ang": 1.371, "bond_order": 0.29}], "other_imaginary_modes_counted_as_real_per_cm": ["5i"]}, {"point": "intermediate 2", "what": "an intermediate with the bond whole, and a new group other than water on the metal", "molecules": "Si₃ZrH₁₃O₅F + 2 H₂O", "free_energy_at_25_C_kJ_per_mol": {"ωB97M-V": -48.2, "PBE0-D3(BJ)": -30.5, "r²SCAN-D4": -43.2, "LC-ωPBE-D3(BJ)": -45.2, "ωB97M-V in C-PCM": -67.3}, "energy_without_thermal_terms_by_ωB97M-V_kJ_per_mol": -123.1, "centre": "Zr2", "centre's_charge": 1.73, "centre's_neighbours": [{"atoms": "Zr2–O7", "group": "OH(Si), which leaves", "length_ang": 2.334, "bond_order": 0.27, "charge": -0.85, "hydrogen_bonds_accepted": 0}, {"atoms": "Zr2–O1", "group": "OH", "length_ang": 1.988, "bond_order": 0.9, "charge": -0.84, "hydrogen_bonds_accepted": 0, "angle_from_the_leaving_atom": 173}, {"atoms": "Zr2–O3", "group": "O(Si)", "length_ang": 2.006, "bond_order": 0.79, "charge": -0.94, "hydrogen_bonds_accepted": 0, "angle_from_the_leaving_atom": 86}, {"atoms": "Zr2–O5", "group": "O(Si)", "length_ang": 2.018, "bond_order": 0.73, "charge": -0.96, "hydrogen_bonds_accepted": 0, "angle_from_the_leaving_atom": 80}, {"atoms": "Zr2–F9", "group": "F", "length_ang": 2.049, "bond_order": 0.56, "charge": -0.6, "hydrogen_bonds_accepted": 1, "angle_from_the_leaving_atom": 82}, {"atoms": "Zr2–O10", "group": "OH₂", "length_ang": 2.303, "bond_order": 0.32, "charge": -0.72, "hydrogen_bonds_accepted": 0, "angle_from_the_leaving_atom": 81}]}, {"point": "saddle 3", "what": "Between the two ends of its descents, Zr2–O7 breaks.", "unstable_mode_per_cm": "35i", "that_mode_mostly_changes": ["Zr2–O7"], "free_energy_at_25_C_kJ_per_mol": {"ωB97M-V": -14.1, "PBE0-D3(BJ)": -7.7, "r²SCAN-D4": -15.4, "LC-ωPBE-D3(BJ)": -14.1, "ωB97M-V in C-PCM": -19.8}, "energy_without_thermal_terms_by_ωB97M-V_kJ_per_mol": -90.3, "centre": "Zr2", "centre's_charge": 1.82, "centre's_neighbours": [{"atoms": "Zr2–O7", "group": "OH(Si), which leaves", "length_ang": 3.518, "bond_order": 0, "charge": -0.89, "hydrogen_bonds_accepted": 1}, {"atoms": "Zr2–O1", "group": "OH", "length_ang": 2.036, "bond_order": 0.73, "charge": -0.85, "hydrogen_bonds_accepted": 1, "angle_from_the_leaving_atom": 72}, {"atoms": "Zr2–O3", "group": "O(Si)", "length_ang": 1.985, "bond_order": 0.84, "charge": -0.92, "hydrogen_bonds_accepted": 0, "angle_from_the_leaving_atom": 82}, {"atoms": "Zr2–O5", "group": "O(Si)", "length_ang": 1.967, "bond_order": 0.89, "charge": -0.91, "hydrogen_bonds_accepted": 0, "angle_from_the_leaving_atom": 174}, {"atoms": "Zr2–F9", "group": "F", "length_ang": 1.992, "bond_order": 0.66, "charge": -0.58, "hydrogen_bonds_accepted": 0, "angle_from_the_leaving_atom": 64}, {"atoms": "Zr2–O10", "group": "OH₂", "length_ang": 2.298, "bond_order": 0.32, "charge": -0.73, "hydrogen_bonds_accepted": 0, "angle_from_the_leaving_atom": 84}]}, {"point": "the products' complex", "molecules": "Si₂ZrH₁₁O₅F + SiH₄O + H₂O", "free_energy_at_25_C_kJ_per_mol": {"ωB97M-V": -42.8, "PBE0-D3(BJ)": -25.6, "r²SCAN-D4": -38.5, "LC-ωPBE-D3(BJ)": -40.6, "ωB97M-V in C-PCM": -58.7}, "energy_without_thermal_terms_by_ωB97M-V_kJ_per_mol": -117.4, "centre": "Zr2", "centre's_charge": 1.75, "centre's_neighbours": [{"atoms": "Zr2–O7", "group": "OH(Si), which leaves", "length_ang": 3.829, "bond_order": 0, "charge": -0.89, "hydrogen_bonds_accepted": 1}, {"atoms": "Zr2–O1", "group": "OH", "length_ang": 1.996, "bond_order": 0.88, "charge": -0.85, "hydrogen_bonds_accepted": 0}, {"atoms": "Zr2–O3", "group": "O(Si)", "length_ang": 2.046, "bond_order": 0.68, "charge": -0.94, "hydrogen_bonds_accepted": 1}, {"atoms": "Zr2–O5", "group": "O(Si)", "length_ang": 2.005, "bond_order": 0.79, "charge": -0.95, "hydrogen_bonds_accepted": 0}, {"atoms": "Zr2–F9", "group": "F", "length_ang": 2.016, "bond_order": 0.62, "charge": -0.61, "hydrogen_bonds_accepted": 0}, {"atoms": "Zr2–O10", "group": "OH₂", "length_ang": 2.337, "bond_order": 0.29, "charge": -0.7, "hydrogen_bonds_accepted": 0}, {"atoms": "Zr2–O11", "group": "OH₂", "length_ang": 2.304, "bond_order": 0.31, "charge": -0.73, "hydrogen_bonds_accepted": 0}]}], "barrier": {"at_25_C_kJ_per_mol": {"ωB97M-V": 56.5, "PBE0-D3(BJ)": 48.7, "r²SCAN-D4": 51.8, "LC-ωPBE-D3(BJ)": 53.9, "ωB97M-V in C-PCM": 70.1}, "range_over_the_methods_kJ_per_mol": 21.4, "that_range_as_percent_of_ωB97M-V's_barrier": 38, "by_ωB97M-V_it_runs": "from intermediate 1 to saddle 3", "its_parts_by_ωB97M-V_kJ_per_mol": {"energy_in_a_vacuum": 49.2, "the_continuum": 10.8, "zero_point_energy": -4.0, "thermal_enthalpy": -2.2, "minus_T_times_entropy": 2.7}, "the_same_rise_by_the_structures'_B3LYP-D4_kJ_per_mol": 54.8}, "rates": [{"celsius": 25, "barrier_by_ωB97M-V_kJ_per_mol": 56.5, "log10_of_the_rate_per_second_with_1_mol_per_L_of_etchant": {"ωB97M-V": 2.9, "PBE0-D3(BJ)": 4.3, "r²SCAN-D4": 3.7, "LC-ωPBE-D3(BJ)": 3.4, "ωB97M-V in C-PCM": 0.5}}, {"celsius": 80, "barrier_by_ωB97M-V_kJ_per_mol": 57.0, "log10_of_the_rate_per_second_with_1_mol_per_L_of_etchant": {"ωB97M-V": 4.4, "PBE0-D3(BJ)": 5.5, "r²SCAN-D4": 5.1, "LC-ωPBE-D3(BJ)": 4.8, "ωB97M-V in C-PCM": 2.4}}], "net_reaction": {"about": "That bond's reaction with the neutral reagent, between separate molecules in the continuum with no explicit water, each at 1 mol/L but for water, which is pure. Against eight measured equilibria, ωB97M-V's net reactions are 28 kJ/mol (109%) too favourable for the four in which HF replaces a borate's OH, and 6 (47%) off on average for the rest. Against the NBS tables (Wagman et al., J. Phys. Chem. Ref. Data 11, Suppl. 2, 1982), ωB97M-V in SMD hydrates a lone HF 14 kJ/mol (43%) too weakly, and a water 4 kJ/mol (16%) too strongly, which by itself makes the side with HF too high.", "smiles": "F + [OH][Zr]([O][SiH3])([O][SiH3])[O][SiH3] >> O[SiH3] + [OH][Zr]([F])([O][SiH3])[O][SiH3]", "free_energy_at_25_C_kJ_per_mol": {"ωB97M-V": -35.4, "PBE0-D3(BJ)": -33.3, "r²SCAN-D4": -37.4, "LC-ωPBE-D3(BJ)": -36.5, "CCSD(T)": -30.8, "ωB97M-V in C-PCM": -28.8}, "energy_without_thermal_terms_by_ωB97M-V_kJ_per_mol": -33.1}, "other_saddles_or_held_points": {"about": "These are the structures' own B3LYP-D4 energies, with no thermal terms, above the reactants' complex. None is on the paths above.", "list": [{"between": ["intermediate 1", "an intermediate with the bond whole, and a new group other than water on the metal"], "is_a_saddle": true, "energy_kJ_per_mol": 20.7, "changing_bonds_ang": ["O–H 1.25", "O–H 1.37", "O–H 1.09", "O–H 1.17"]}, {"between": ["the reactants' complex", "an intermediate with the bond whole, and a new group other than water on the metal"], "is_a_saddle": true, "energy_kJ_per_mol": 66.2, "changing_bonds_ang": ["Zr–F 3.06", "F–H 1.04", "O–H 1.36"]}, {"between": ["the reactants' complex", "intermediate 2"], "is_a_saddle": true, "energy_kJ_per_mol": 68.0, "changing_bonds_ang": ["Zr–F 3.08", "F–H 1.04", "O–H 1.34"]}, {"between": ["the products' complex", "intermediate 1"], "is_a_saddle": true, "energy_kJ_per_mol": 69.0, "changing_bonds_ang": ["O–H 1.25", "Zr–O 2.41", "O–H 1.16"]}, {"between": ["the products' complex", "an intermediate with the bond whole, and a new group other than water on the metal"], "is_a_saddle": true, "energy_kJ_per_mol": 79.2, "changing_bonds_ang": ["Zr–O 2.37", "O–H 1.20", "O–H 1.20"]}]}, "starts_in_the_search": 9411, "series": ["M(OSiH₃)₂(OH)–OSiH₃, in which what changes is the element M", "Zr(OSiH₃)₂(OH)–OSiH₃ with each etchant"], "structures_ang": {"the separate cluster": ["O -0.177 1.186 2.701", "Zr -0.096 0.355 0.902", "O -0.462 1.687 -0.505", "Si -0.640 2.580 -1.862", "O -1.450 -1.080 0.839", "Si -2.496 -2.246 0.376", "O 1.692 -0.404 0.566", "Si 3.131 -1.044 0.136", "H 0.309 1.961 3.020", "H -0.768 4.020 -1.515", "H 0.538 2.410 -2.753", "H -1.858 2.160 -2.602", "H -1.784 -3.538 0.197", "H -3.550 -2.425 1.408", "H -3.148 -1.882 -0.909", "H 2.962 -2.459 -0.288", "H 4.076 -1.004 1.283", "H 3.722 -0.279 -0.993"], "the reactants' complex": ["O -1.769 -0.785 0.035", "Zr 0.442 -0.163 0.146", "O 0.870 -1.856 -0.805", "Si 0.754 -3.142 -1.799", "O 0.531 -0.796 2.026", "Si 0.098 -1.345 3.498", "O 2.179 0.777 -0.042", "Si 3.400 1.741 -0.527", "F -2.717 0.571 -1.878", "O -2.685 2.648 -0.312", "O -0.560 1.723 0.933", "O -0.210 0.821 -1.800", "H -1.946 -1.735 -0.039", "H 1.506 -4.297 -1.241", "H 1.313 -2.823 -3.139", "H -0.668 -3.547 -1.969", "H 1.280 -1.394 4.398", "H -0.474 -2.715 3.400", "H -0.923 -0.454 4.112", "H 3.991 2.456 0.635", "H 4.470 0.939 -1.177", "H 2.913 2.753 -1.504", "H -2.279 -0.330 -0.712", "H -2.828 1.886 -0.939", "H -3.475 2.676 0.249", "H -1.387 2.103 0.498", "H -0.698 1.769 1.892", "H -1.208 0.787 -1.973", "H 0.081 1.731 -1.966"], "saddle 1": ["O 1.028 -2.027 -0.778", "Zr 0.001 -0.057 0.068", "O -1.676 -1.084 -0.211", "Si -2.727 -1.887 -1.170", "O -0.733 1.406 1.205", "Si -1.471 2.240 2.389", "O 0.815 -0.856 1.713", "Si 1.291 -0.755 3.267", "F 0.092 -0.603 -2.598", "O 1.997 0.870 -0.445", "O 2.395 0.543 -3.011", "O -0.605 1.534 -1.545", "H 1.987 -2.101 -0.652", "H -3.877 -2.368 -0.358", "H -3.253 -1.000 -2.242", "H -2.082 -3.066 -1.806", "H -0.484 2.999 3.201", "H -2.435 3.216 1.810", "H -2.225 1.335 3.297", "H 1.117 -2.067 3.947", "H 2.727 -0.375 3.354", "H 0.499 0.261 4.011", "H 2.272 0.836 -1.416", "H 2.754 0.557 0.076", "H -0.578 0.937 -2.330", "H 2.296 1.342 -3.551", "H 1.504 0.096 -3.026", "H 0.876 -1.814 -1.731", "H -1.506 1.886 -1.468"], "intermediate 1": ["O 1.881 -1.376 0.682", "Zr -0.070 -0.268 1.159", "O 0.923 1.374 1.694", "Si 1.224 2.940 2.031", "O -1.919 0.440 1.406", "Si -3.317 1.116 0.914", "O 0.036 0.174 -0.867", "Si 0.616 1.414 -1.761", "F 0.122 -1.256 2.900", "O -0.543 -2.120 -2.128", "O -1.036 -2.281 0.498", "O 2.117 -2.623 -1.646", "H 2.009 -1.832 -0.203", "H 2.227 3.495 1.084", "H -0.018 3.751 1.926", "H 1.759 3.080 3.412", "H -3.678 2.264 1.789", "H -4.426 0.125 0.967", "H -3.202 1.612 -0.484", "H 0.095 2.720 -1.274", "H 2.102 1.467 -1.713", "H 0.204 1.246 -3.181", "H 2.258 -1.962 1.356", "H -0.413 -1.178 -1.840", "H -1.151 -2.107 -2.881", "H -0.711 -3.090 0.922", "H -0.983 -2.434 -0.480", "H 2.687 -2.155 -2.275", "H 1.205 -2.536 -2.008"], "saddle 2": ["O 1.909 -1.217 0.677", "Zr -0.176 -0.392 1.242", "O 0.801 1.346 1.531", "Si 1.878 2.549 1.714", "O -2.043 0.275 1.479", "Si -3.382 1.039 0.950", "O -0.280 0.151 -0.894", "Si 0.005 1.595 -1.638", "F 0.120 -1.095 3.087", "O -0.740 -1.985 -1.880", "O -0.736 -2.335 0.528", "O 2.093 -2.365 -1.729", "H 2.006 -1.672 -0.209", "H 3.199 2.176 1.136", "H 1.411 3.787 1.035", "H 2.079 2.860 3.156", "H -4.595 0.454 1.582", "H -3.517 0.912 -0.527", "H -3.331 2.486 1.289", "H -0.820 2.665 -1.025", "H 1.436 1.976 -1.532", "H -0.352 1.468 -3.074", "H 2.656 -0.603 0.750", "H -0.549 -0.876 -1.553", "H -1.601 -2.072 -2.318", "H -0.223 -3.106 0.812", "H -0.818 -2.321 -0.840", "H 1.164 -2.417 -2.029", "H 2.407 -3.282 -1.719"], "intermediate 2": ["O 1.127 2.089 -2.348", "Zr 0.738 0.752 -0.929", "O 2.380 0.927 0.210", "Si 3.176 0.684 1.610", "O -0.477 1.881 0.220", "Si -1.645 2.923 0.659", "O 0.032 -0.858 0.607", "Si -0.947 -0.651 1.951", "F 1.422 -0.899 -1.931", "O -1.197 0.072 -1.977", "O 0.554 -3.080 -0.686", "O -1.988 -2.433 -1.580", "H 0.728 2.930 -2.605", "H 2.699 1.624 2.660", "H 4.635 0.903 1.419", "H 2.977 -0.703 2.109", "H -1.872 2.876 2.128", "H -2.932 2.596 -0.016", "H -1.275 4.317 0.292", "H -0.295 0.307 2.865", "H -2.281 -0.158 1.546", "H -1.076 -1.978 2.597", "H 0.222 -1.790 0.292", "H -1.974 0.640 -1.856", "H -1.518 -0.870 -1.852", "H 1.120 -3.812 -0.397", "H 1.087 -2.523 -1.296", "H -1.156 -2.876 -1.303", "H -2.265 -2.890 -2.390"], "saddle 3": ["O 0.668 -1.119 -1.339", "Zr 0.009 0.738 -0.827", "O 1.426 0.957 0.546", "Si 2.473 0.859 1.790", "O 0.510 2.087 -2.167", "Si 1.382 3.099 -3.110", "O -1.259 -1.547 1.528", "Si -1.486 -0.694 2.926", "F -1.456 1.405 0.345", "O -1.773 0.037 -2.098", "O 0.984 -2.722 0.778", "O -2.908 -1.813 -0.622", "H 0.230 -1.634 -2.033", "H 2.081 1.785 2.885", "H 3.844 1.219 1.340", "H 2.513 -0.524 2.339", "H 2.664 3.451 -2.446", "H 0.616 4.348 -3.360", "H 1.684 2.457 -4.416", "H -0.439 0.339 3.116", "H -2.820 -0.061 2.830", "H -1.457 -1.602 4.103", "H -0.390 -2.011 1.347", "H -2.269 -0.698 -1.618", "H -2.432 0.717 -2.312", "H 1.756 -2.437 1.290", "H 0.986 -2.157 -0.043", "H -2.809 -2.719 -0.952", "H -2.330 -1.760 0.180"], "the products' complex": ["O -1.428 1.938 2.033", "Zr -1.004 1.268 0.201", "O -1.474 -0.695 0.534", "Si -2.686 -1.646 1.098", "O 0.994 1.178 0.335", "Si 2.571 1.307 -0.047", "O 0.704 -2.149 -0.056", "Si 1.667 -2.574 1.224", "F -2.779 1.768 -0.613", "O -0.582 3.446 -0.536", "O -0.619 0.796 -2.022", "O 1.268 -1.006 -2.456", "H -2.245 2.297 2.404", "H -2.138 -2.982 1.451", "H -3.306 -1.047 2.309", "H -3.741 -1.824 0.067", "H 3.274 2.166 0.946", "H 2.752 1.916 -1.392", "H 3.230 -0.024 -0.047", "H 1.057 -3.690 1.991", "H 1.872 -1.428 2.142", "H 2.960 -3.015 0.654", "H -0.107 -1.606 0.140", "H -1.325 4.070 -0.578", "H 0.153 3.931 -0.128", "H -1.379 0.643 -2.604", "H 0.077 0.113 -2.259", "H 1.078 -1.631 -3.172", "H 1.155 -1.521 -1.620"]}, "run_times": ["search by a learned potential (OrbMol-v2) plus a model of solvation (29 atoms): 720 s on 32 vCPUs (AMD EPYC).", "convergence of saddles, with the descents to their ends, by B3LYP-D4 in C-PCM water, in PySCF, 13 runs (29 atoms): 441 to 1,261 s each on 16 vCPUs (AMD EPYC, Intel Xeon).", "relaxation of the lowest candidates by B3LYP-D4 in C-PCM water, in PySCF, 5 runs (29 atoms): 55 to 775 s each on 16 vCPUs (AMD EPYC, Intel Xeon).", "search by a learned potential (OrbMol-v2) plus a model of solvation, 6 runs (11 to 29 atoms): 101 to 2,201 s each on 16 vCPUs (AMD EPYC).", "vibrations by B3LYP-D4 in C-PCM water, in PySCF, 9 runs (29 atoms): 739 to 1,243 s each on 32 vCPUs (AMD EPYC, Intel Xeon).", "def2-TZVPD single points in PySCF, in four functionals in SMD water, and in ωB97M-V also in C-PCM and a vacuum, 14 runs (29 atoms): 526 to 1,030 s each on 8 vCPUs (AMD EPYC, Intel Xeon).", "relaxation of the lowest candidates by B3LYP-D4 in C-PCM water, in PySCF, 2 runs (14 to 18 atoms): 261 to 370 s each on 8 vCPUs (AMD EPYC, Intel Xeon).", "vibrations by B3LYP-D4 in C-PCM water, in PySCF, 2 runs (14 to 18 atoms): 184 to 280 s each on 16 vCPUs (AMD EPYC).", "relaxation of the lowest candidates by B3LYP-D4 in C-PCM water, in PySCF, 7 runs (2 to 11 atoms): 12 to 117 s each on 4 vCPUs (AMD EPYC, Intel Xeon).", "vibrations by B3LYP-D4 in C-PCM water, in PySCF, 4 runs (2 to 11 atoms): 7 to 113 s each on 4 vCPUs (AMD EPYC, Intel Xeon).", "def2-TZVPD single points in PySCF, in four functionals in SMD water, and in ωB97M-V also in C-PCM and a vacuum, 6 runs (2 to 18 atoms): 11 to 545 s each on 4 vCPUs (AMD EPYC, Intel Xeon).", "search by a learned potential (OrbMol-v2) plus a model of solvation, 2 runs (2 to 6 atoms): 11 to 18 s each on 4 vCPUs (AMD EPYC)."]}